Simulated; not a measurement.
{"material": "amorphous Ti₀.₆Ca₀.₄O₁.₆ on 4H-SiC", "family": "amorphous insulators on GaN and silicon carbide", "design": {"channel": "4H-SiC", "host": "Ti", "guest": "Ca", "share": 0.4, "nitrogen": 0}, "what": "one periodic stack of amorphous Ti₀.₆Ca₀.₄O₁.₆ and 4H-SiC(0001), with two interfaces", "formula": "Ca15Ti23C120H24O73Si120", "method": "Quenched from the melt with the learned potential PET-MAD, and partly relaxed in r²SCAN with the channel's inner planes held. The barriers use this stack's line-up, HSE06 edges for the channel, and dielectric-dependent PBE0 edges for the vibrating glass. The channel is two mirrored halves, whose backs are capped with hydrogen and face each other across a gap.", "check_against_measurements": {"summary": "Barriers for holes were compared with 18 photoemission values from three groups, mostly of simple oxides on GaN. A change of insulator within one group's values was 0.63 eV off, against 1.03 eV for predicting no change, but among the metal oxides alone it was hardly better than predicting no change. Barriers for electrons failed the same check (1.6 eV off, no better than no change), and oxynitrides, the interface's own dipole and the other properties are unchecked.", "properties": {"barrier for holes": {"bar": "missed, with an error in a change of 0.63 eV, where 0.5 was allowed and predicting no change gives 1.03", "least_change_taken_as_resolved": "0.65 eV"}}, "failed": {"barrier for electrons": "an error in a change of 1.63 eV, against a bar of 0.50 and 1.60 for predicting no change"}}, "known_limit": "Against 12 measured cases on GaN and SiC, ten of this method's conduction edges were within about 0.8 eV, as often high as low. MgO's was about 3 eV too low, and that of an oxide of Al and Ti 1.5 eV too high. So a change in the barrier for electrons between insulators was no better than predicting none.", "caveats": ["By our own rule, a cell is partly crystallised if its cations' strongest Bragg peak is over half a perfect crystal's. Glassy ones have 0.15 to 0.4 of it, and some lie between.", "The hybrid's gaps of these glasses can miss those of real films by about 2 eV either way. Silica's is 9.9 eV against a measured 8.9 (Afanas'ev and Stesmans, 2000), and MgO's barriers on GaN are 2.3 eV for holes and 0.1 for electrons, against a measured 1.2 and 2.8 (Supardan and colleagues, 2019)."], "quench_ps": 13.8, "partly_crystallised": false, "strongest_bragg_peak_of_the_cations": 0.204, "barriers_ev": {"electrons": -0.036, "holes": 2.387}, "r2scan_gap_at_one_k_point_ev": 1.803, "largest_force_left_ev_angstrom": 0.069, "structure_from_learned_potential": {"lattice_angstrom": [[9.228, 5.328, 0.0], [-9.228, 5.328, 0.0], [0.0, 0.0, 44.212]], "sites_fractional": [["Si", 0.9956, 0.4977, 0.6207], ["Si", 0.1682, 0.84, 0.6208], ["Si", 0.0024, 0.0033, 0.6194], ["Si", 0.164, 0.3356, 0.6206], ["Si", 0.3353, 0.6698, 0.6131], ["Si", 0.334, 0.1736, 0.622], ["Si", 0.5073, 0.5066, 0.6211], ["Si", 0.6718, 0.8341, 0.6194], ["Si", 0.502, 0.0082, 0.6224], ["Si", 0.6696, 0.3388, 0.6213], ["Si", 0.8352, 0.6695, 0.6194], ["Si", 0.8339, 0.1681, 0.6224], ["C", 0.1662, 0.6685, 0.6072], ["C", 0.3349, 0.0049, 0.6068], ["C", 0.168, 0.1712, 0.6058], ["C", 0.3367, 0.5024, 0.6064], ["C", 0.503, 0.8385, 0.6069], ["C", 0.5024, 0.3382, 0.6067], ["C", 0.6689, 0.6688, 0.6048], ["C", 0.8345, 0.0026, 0.6059], ["C", 0.6685, 0.1707, 0.6068], ["C", 0.8346, 0.5029, 0.6053], ["C", 0.0018, 0.8356, 0.6055], ["C", 0.9987, 0.3346, 0.6059], ["Si", 0.1658, 0.6668, 0.5628], ["Si", 0.3338, 0.0018, 0.5638], ["Si", 0.1668, 0.1672, 0.5633], ["Si", 0.334, 0.4997, 0.5626], ["Si", 0.5011, 0.835, 0.5628], ["Si", 0.5007, 0.3341, 0.5637], ["Si", 0.6673, 0.6666, 0.5627], ["Si", 0.8339, 0.0009, 0.5633], ["Si", 0.6671, 0.1679, 0.5639], ["Si", 0.8329, 0.4997, 0.563], ["Si", 0.0003, 0.8339, 0.563], ["Si", 0.9986, 0.3326, 0.5634], ["C", 0.1667, 0.5, 0.5488], ["C", 0.3333, 0.8333, 0.5488], ["C", 0.1667, 1.0, 0.5488], ["C", 0.3333, 0.3333, 0.5488], ["C", 0.5, 0.6667, 0.5488], ["C", 0.5, 0.1667, 0.5488], ["C", 0.6667, 0.5, 0.5488], ["C", 0.8333, 0.8333, 0.5488], ["C", 0.6667, 1.0, 0.5488], ["C", 0.8333, 0.3333, 0.5488], ["C", 0.0, 0.6667, 0.5488], ["C", 0.0, 0.1667, 0.5488], ["Si", 0.1667, 0.5, 0.5059], ["Si", 0.3333, 0.8333, 0.5059], ["Si", 0.1667, 1.0, 0.5059], ["Si", 0.3333, 0.3333, 0.5059], ["Si", 0.5, 0.6667, 0.5059], ["Si", 0.5, 0.1667, 0.5059], ["Si", 0.6667, 0.5, 0.5059], ["Si", 0.8333, 0.8333, 0.5059], ["Si", 0.6667, 1.0, 0.5059], ["Si", 0.8333, 0.3333, 0.5059], ["Si", 0.0, 0.6667, 0.5059], ["Si", 0.0, 0.1667, 0.5059], ["C", 0.1667, 0.6667, 0.4917], ["C", 0.3333, 0.0, 0.4917], ["C", 0.1667, 0.1667, 0.4917], ["C", 0.3333, 0.5, 0.4917], ["C", 0.5, 0.8333, 0.4917], ["C", 0.5, 0.3333, 0.4917], ["C", 0.6667, 0.6667, 0.4917], ["C", 0.8333, 0.0, 0.4917], ["C", 0.6667, 0.1667, 0.4917], ["C", 0.8333, 0.5, 0.4917], ["C", 0.0, 0.8333, 0.4917], ["C", 0.0, 0.3333, 0.4917], ["Si", 0.1667, 0.6667, 0.449], ["Si", 0.3333, 0.0, 0.449], ["Si", 0.1667, 0.1667, 0.449], ["Si", 0.3333, 0.5, 0.449], ["Si", 0.5, 0.8333, 0.449], ["Si", 0.5, 0.3333, 0.449], ["Si", 0.6667, 0.6667, 0.449], ["Si", 0.8333, 0.0, 0.449], ["Si", 0.6667, 0.1667, 0.449], ["Si", 0.8333, 0.5, 0.449], ["Si", 0.0, 0.8333, 0.449], ["Si", 0.0, 0.3333, 0.449], ["C", 1.0, 0.5, 0.4349], ["C", 0.1667, 0.8333, 0.4349], ["C", 0.0, 0.0, 0.4349], ["C", 0.1667, 0.3333, 0.4349], ["C", 0.3333, 0.6667, 0.4349], ["C", 0.3333, 0.1667, 0.4349], ["C", 0.5, 0.5, 0.4349], ["C", 0.6667, 0.8333, 0.4349], ["C", 0.5, 1.0, 0.4349], ["C", 0.6667, 0.3333, 0.4349], ["C", 0.8333, 0.6667, 0.4349], ["C", 0.8333, 0.1667, 0.4349], ["Si", 1.0, 0.5, 0.392], ["Si", 0.1667, 0.8333, 0.392], ["Si", 0.0, 0.0, 0.392], ["Si", 0.1667, 0.3333, 0.392], ["Si", 0.3333, 0.6667, 0.392], ["Si", 0.3333, 0.1667, 0.392], ["Si", 0.5, 0.5, 0.392], ["Si", 0.6667, 0.8333, 0.392], ["Si", 0.5, 1.0, 0.392], ["Si", 0.6667, 0.3333, 0.392], ["Si", 0.8333, 0.6667, 0.392], ["Si", 0.8333, 0.1667, 0.392], ["C", 0.1667, 0.6667, 0.3778], ["C", 0.3333, 0.0, 0.3778], ["C", 0.1667, 0.1667, 0.3778], ["C", 0.3333, 0.5, 0.3778], ["C", 0.5, 0.8333, 0.3778], ["C", 0.5, 0.3333, 0.3778], ["C", 0.6667, 0.6667, 0.3778], ["C", 0.8333, 0.0, 0.3778], ["C", 0.6667, 0.1667, 0.3778], ["C", 0.8333, 0.5, 0.3778], ["C", 0.0, 0.8333, 0.3778], ["C", 0.0, 0.3333, 0.3778], ["H", 0.1667, 0.6667, 0.3536], ["H", 0.3333, 0.0, 0.3536], ["H", 0.1667, 0.1667, 0.3536], ["H", 0.3333, 0.5, 0.3536], ["H", 0.5, 0.8333, 0.3536], ["H", 0.5, 0.3333, 0.3536], ["H", 0.6667, 0.6667, 0.3536], ["H", 0.8333, 0.0, 0.3536], ["H", 0.6667, 0.1667, 0.3536], ["H", 0.8333, 0.5, 0.3536], ["H", 0.0, 0.8333, 0.3536], ["H", 0.0, 0.3333, 0.3536], ["Si", 0.9969, 0.4992, 0.001], ["Si", 0.1658, 0.8331, 0.0002], ["Si", 0.0004, 0.999, 1.0], ["Si", 0.1685, 0.3384, 0.9967], ["Si", 0.3412, 0.6717, 0.9985], ["Si", 0.3331, 0.1673, 0.9981], ["Si", 0.5039, 0.5019, 0.0013], ["Si", 0.6671, 0.8335, 0.9989], ["Si", 0.502, 0.0021, 0.9995], ["Si", 0.668, 0.3327, 0.0007], ["Si", 0.8328, 0.6659, 0.0024], ["Si", 0.8324, 0.1674, 0.9986], ["C", 0.1691, 0.6667, 0.0132], ["C", 0.3339, 0.0004, 0.0134], ["C", 0.1668, 0.1693, 0.0127], ["C", 0.3351, 0.5021, 0.0134], ["C", 0.5034, 0.8368, 0.0138], ["C", 0.5005, 0.3324, 0.0141], ["C", 0.6684, 0.6698, 0.0152], ["C", 0.8334, 0.0006, 0.0133], ["C", 0.6671, 0.1666, 0.0145], ["C", 0.832, 0.4997, 0.0156], ["C", 0.0003, 0.8331, 0.015], ["C", 0.0004, 0.3332, 0.0133], ["Si", 0.1676, 0.6667, 0.0565], ["Si", 0.3335, 0.0003, 0.0564], ["Si", 0.1668, 0.1677, 0.056], ["Si", 0.333, 0.5001, 0.0563], ["Si", 0.5007, 0.8339, 0.0566], ["Si", 0.4997, 0.3327, 0.0568], ["Si", 0.6669, 0.6677, 0.0573], ["Si", 0.8332, 0.0002, 0.0564], ["Si", 0.6667, 0.1664, 0.0569], ["Si", 0.8328, 0.4996, 0.0576], ["Si", 0.0003, 0.8336, 0.0573], ["Si", 0.0003, 0.3328, 0.0563], ["C", 0.1667, 0.5, 0.0711], ["C", 0.3333, 0.8333, 0.0711], ["C", 0.1667, 1.0, 0.0711], ["C", 0.3333, 0.3333, 0.0711], ["C", 0.5, 0.6667, 0.0711], ["C", 0.5, 0.1667, 0.0711], ["C", 0.6667, 0.5, 0.0711], ["C", 0.8333, 0.8333, 0.0711], ["C", 0.6667, 1.0, 0.0711], ["C", 0.8333, 0.3333, 0.0711], ["C", 0.0, 0.6667, 0.0711], ["C", 0.0, 0.1667, 0.0711], ["Si", 0.1667, 0.5, 0.1139], ["Si", 0.3333, 0.8333, 0.1139], ["Si", 0.1667, 1.0, 0.1139], ["Si", 0.3333, 0.3333, 0.1139], ["Si", 0.5, 0.6667, 0.1139], ["Si", 0.5, 0.1667, 0.1139], ["Si", 0.6667, 0.5, 0.1139], ["Si", 0.8333, 0.8333, 0.1139], ["Si", 0.6667, 1.0, 0.1139], ["Si", 0.8333, 0.3333, 0.1139], ["Si", 0.0, 0.6667, 0.1139], ["Si", 0.0, 0.1667, 0.1139], ["C", 0.1667, 0.6667, 0.1282], ["C", 0.3333, 0.0, 0.1282], ["C", 0.1667, 0.1667, 0.1282], ["C", 0.3333, 0.5, 0.1282], ["C", 0.5, 0.8333, 0.1282], ["C", 0.5, 0.3333, 0.1282], ["C", 0.6667, 0.6667, 0.1282], ["C", 0.8333, 0.0, 0.1282], ["C", 0.6667, 0.1667, 0.1282], ["C", 0.8333, 0.5, 0.1282], ["C", 0.0, 0.8333, 0.1282], ["C", 0.0, 0.3333, 0.1282], ["Si", 0.1667, 0.6667, 0.1709], ["Si", 0.3333, 0.0, 0.1709], ["Si", 0.1667, 0.1667, 0.1709], ["Si", 0.3333, 0.5, 0.1709], ["Si", 0.5, 0.8333, 0.1709], ["Si", 0.5, 0.3333, 0.1709], ["Si", 0.6667, 0.6667, 0.1709], ["Si", 0.8333, 0.0, 0.1709], ["Si", 0.6667, 0.1667, 0.1709], ["Si", 0.8333, 0.5, 0.1709], ["Si", 0.0, 0.8333, 0.1709], ["Si", 0.0, 0.3333, 0.1709], ["C", 1.0, 0.5, 0.185], ["C", 0.1667, 0.8333, 0.185], ["C", 0.0, 0.0, 0.185], ["C", 0.1667, 0.3333, 0.185], ["C", 0.3333, 0.6667, 0.185], ["C", 0.3333, 0.1667, 0.185], ["C", 0.5, 0.5, 0.185], ["C", 0.6667, 0.8333, 0.185], ["C", 0.5, 1.0, 0.185], ["C", 0.6667, 0.3333, 0.185], ["C", 0.8333, 0.6667, 0.185], ["C", 0.8333, 0.1667, 0.185], ["Si", 1.0, 0.5, 0.2278], ["Si", 0.1667, 0.8333, 0.2278], ["Si", 0.0, 0.0, 0.2278], ["Si", 0.1667, 0.3333, 0.2278], ["Si", 0.3333, 0.6667, 0.2278], ["Si", 0.3333, 0.1667, 0.2278], ["Si", 0.5, 0.5, 0.2278], ["Si", 0.6667, 0.8333, 0.2278], ["Si", 0.5, 1.0, 0.2278], ["Si", 0.6667, 0.3333, 0.2278], ["Si", 0.8333, 0.6667, 0.2278], ["Si", 0.8333, 0.1667, 0.2278], ["C", 0.1667, 0.6667, 0.2421], ["C", 0.3333, 0.0, 0.2421], ["C", 0.1667, 0.1667, 0.2421], ["C", 0.3333, 0.5, 0.2421], ["C", 0.5, 0.8333, 0.2421], ["C", 0.5, 0.3333, 0.2421], ["C", 0.6667, 0.6667, 0.2421], ["C", 0.8333, 0.0, 0.2421], ["C", 0.6667, 0.1667, 0.2421], ["C", 0.8333, 0.5, 0.2421], ["C", 0.0, 0.8333, 0.2421], ["C", 0.0, 0.3333, 0.2421], ["H", 0.1667, 0.6667, 0.2663], ["H", 0.3333, 0.0, 0.2663], ["H", 0.1667, 0.1667, 0.2663], ["H", 0.3333, 0.5, 0.2663], ["H", 0.5, 0.8333, 0.2663], ["H", 0.5, 0.3333, 0.2663], ["H", 0.6667, 0.6667, 0.2663], ["H", 0.8333, 0.0, 0.2663], ["H", 0.6667, 0.1667, 0.2663], ["H", 0.8333, 0.5, 0.2663], ["H", 0.0, 0.8333, 0.2663], ["H", 0.0, 0.3333, 0.2663], ["O", 0.0941, 0.1464, 0.7128], ["O", 0.6615, 0.8199, 0.9614], ["Ca", 0.0084, 0.328, 0.6916], ["Ti", 0.2792, 0.7767, 0.7807], ["Ti", 0.4846, 0.1248, 0.8153], ["O", 0.6007, 0.0953, 0.7298], ["Ti", 0.4934, 0.3373, 0.763], ["O", 0.508, 0.6392, 0.9158], ["Ti", 0.6605, 0.9962, 0.8638], ["Ca", 0.7266, 0.7266, 0.8131], ["Ca", 0.3232, 0.9953, 0.9288], ["Ti", 0.1946, 0.7991, 0.6965], ["O", 0.3791, 0.1405, 0.7752], ["O", 0.2354, 0.4832, 0.7184], ["O", 0.5161, 0.5128, 0.7802], ["O", 0.2122, 0.3899, 0.784], ["O", 0.4416, 0.3127, 0.7256], ["Ca", 0.8887, 0.6268, 0.7492], ["O", 0.8261, 0.3694, 0.7127], ["O", 0.4186, 0.922, 0.8024], ["O", 0.1527, 0.8348, 0.9632], ["O", 0.5244, 0.5113, 0.9649], ["O", 0.981, 0.6505, 0.9177], ["O", 0.3312, 0.7886, 0.911], ["Ti", 0.5105, 0.5931, 0.871], ["O", 0.1675, 0.3521, 0.6564], ["O", 0.8568, 0.1455, 0.7493], ["O", 0.7156, 0.948, 0.8291], ["O", 0.0111, 0.0001, 0.656], ["O", 0.8303, 0.5959, 0.8011], ["O", 0.6854, 0.5102, 0.917], ["O", 0.6839, 0.3304, 0.9635], ["O", 0.5715, 0.0951, 0.8513], ["O", 0.6803, 0.3566, 0.6586], ["Ca", 0.9578, 0.0909, 0.8241], ["O", 0.5288, 0.8025, 0.8756], ["O", 0.8385, 0.913, 0.7071], ["Ca", 0.9133, 0.7152, 0.8739], ["O", 0.6779, 0.6158, 0.8591], ["O", 0.836, 0.1627, 0.6589], ["O", 0.8281, 0.6584, 0.9647], ["O", 0.3108, 0.0787, 0.8352], ["O", 0.4153, 0.4078, 0.8813], ["O", 0.5184, 0.5256, 0.6586], ["Ti", 0.1425, 0.9109, 0.8275], ["O", 0.5105, 0.0154, 0.6587], ["Ti", 0.6557, 0.1672, 0.9352], ["Ti", 0.3584, 0.6645, 0.7222], ["O", 0.9921, 0.9795, 0.9631], ["O", 0.9775, 0.4982, 0.9645], ["Ti", 0.7653, 0.4098, 0.8065], ["O", 0.5095, 0.01, 0.9617], ["O", 0.3344, 0.1695, 0.9617], ["O", 0.7308, 0.5753, 0.7074], ["O", 0.1526, 0.8601, 0.7855], ["O", 0.4248, 0.7151, 0.768], ["O", 0.9707, 0.8968, 0.8366], ["Ca", 0.6668, 0.9817, 0.6887], ["O", 0.9246, 0.4247, 0.7761], ["O", 0.2348, 0.986, 0.7117], ["Ti", 0.748, 0.2468, 0.7475], ["O", 0.1632, 0.8391, 0.6575], ["Ti", 0.8358, 0.5067, 0.6833], ["Ca", 0.2826, 0.697, 0.8593], ["O", 0.9997, 0.3198, 0.8298], ["Ti", 0.383, 0.5542, 0.7929], ["Ca", 0.4851, 0.1657, 0.6916], ["Ti", 0.0405, 0.9805, 0.6954], ["Ca", 0.5953, 0.3454, 0.8731], ["Ti", 0.9295, 0.3447, 0.8701], ["O", 0.9796, 0.4942, 0.6574], ["O", 0.339, 0.1893, 0.6583], ["Ca", 0.6286, 0.9602, 0.7804], ["O", 0.2454, 0.7585, 0.7403], ["O", 0.6478, 0.0024, 0.9135], ["Ca", 0.3217, 0.3554, 0.6898], ["O", 0.8187, 0.1612, 0.9618], ["O", 0.6742, 0.1871, 0.7917], ["O", 0.6723, 0.8207, 0.656], ["O", 0.0809, 0.0804, 0.7758], ["O", 0.5298, 0.1839, 0.9127], ["O", 0.4304, 0.6046, 0.8326], ["O", 0.6824, 0.3876, 0.7608], ["Ti", 0.0039, 0.835, 0.9378], ["O", 0.5699, 0.3276, 0.8192], ["O", 0.822, 0.3392, 0.9109], ["Ti", 0.1829, 0.0108, 0.7568], ["Ti", 0.0698, 0.425, 0.7965], ["Ti", 0.4945, 0.8101, 0.9252], ["Ca", 0.1591, 0.5594, 0.9323], ["Ti", 0.908, 0.9982, 0.7471], ["O", 0.1995, 0.6166, 0.8065], ["Ti", 0.835, 0.4902, 0.9355], ["O", 0.3317, 0.7477, 0.688], ["O", 0.1323, 0.7763, 0.8511], ["O", 0.8249, 0.8043, 0.9165], ["Ti", 0.6646, 0.6753, 0.6842], ["O", 0.5416, 0.6948, 0.71], ["O", 0.359, 0.689, 0.9618], ["Ca", 0.3574, 0.3509, 0.9322], ["O", 0.0048, 0.8788, 0.7385], ["O", 0.1077, 0.9471, 0.909], ["O", 0.8638, 0.1412, 0.8751], ["O", 0.1031, 0.4754, 0.8829], ["Ca", 0.8795, 0.0447, 0.9268], ["O", 0.7802, 0.8747, 0.7726], ["O", 0.8293, 0.4201, 0.8487], ["Ti", 0.6695, 0.6556, 0.9375], ["O", 0.1763, 0.3564, 0.9599], ["O", 0.8248, 0.6629, 0.6564], ["O", 0.0115, 0.6581, 0.7041]]}, "structure_after_r2scan": {"lattice_angstrom": [[9.228, 5.328, 0.0], [-9.228, 5.328, 0.0], [0.0, 0.0, 44.212]], "sites_fractional": [["Si", 0.995, 0.4963, 0.6203], ["Si", 0.1667, 0.8378, 0.6206], ["Si", 0.0017, 0.0019, 0.6191], ["Si", 0.1637, 0.3343, 0.6201], ["Si", 0.3343, 0.6682, 0.6137], ["Si", 0.3331, 0.1707, 0.6215], ["Si", 0.5051, 0.5041, 0.6203], ["Si", 0.6711, 0.8321, 0.6189], ["Si", 0.501, 0.0043, 0.622], ["Si", 0.6683, 0.3363, 0.6209], ["Si", 0.8342, 0.6676, 0.6191], ["Si", 0.8335, 0.1665, 0.6219], ["C", 0.1655, 0.6672, 0.6071], ["C", 0.334, 0.0024, 0.6067], ["C", 0.1676, 0.1696, 0.6056], ["C", 0.3355, 0.5014, 0.6061], ["C", 0.5022, 0.836, 0.6066], ["C", 0.5012, 0.336, 0.6065], ["C", 0.6681, 0.6668, 0.6046], ["C", 0.8339, 0.0012, 0.6057], ["C", 0.6675, 0.1686, 0.6067], ["C", 0.8336, 0.5012, 0.6052], ["C", 0.0007, 0.8341, 0.6054], ["C", 0.9983, 0.3335, 0.6057], ["Si", 0.1659, 0.6665, 0.5627], ["Si", 0.3335, 0.0012, 0.5638], ["Si", 0.1666, 0.1669, 0.5633], ["Si", 0.3339, 0.4997, 0.5625], ["Si", 0.5007, 0.8344, 0.5627], ["Si", 0.5005, 0.3337, 0.5635], ["Si", 0.6672, 0.6662, 0.5625], ["Si", 0.8338, 0.0006, 0.5632], ["Si", 0.6668, 0.1675, 0.5638], ["Si", 0.8328, 0.4994, 0.563], ["Si", 0.0002, 0.8336, 0.563], ["Si", 0.9985, 0.3324, 0.5633], ["C", 0.1667, 0.5, 0.5488], ["C", 0.3333, 0.8333, 0.5488], ["C", 0.1667, 1.0, 0.5488], ["C", 0.3333, 0.3333, 0.5488], ["C", 0.5, 0.6667, 0.5488], ["C", 0.5, 0.1667, 0.5488], ["C", 0.6667, 0.5, 0.5488], ["C", 0.8333, 0.8333, 0.5488], ["C", 0.6667, 1.0, 0.5488], ["C", 0.8333, 0.3333, 0.5488], ["C", 0.0, 0.6667, 0.5488], ["C", 0.0, 0.1667, 0.5488], ["Si", 0.1667, 0.5, 0.5059], ["Si", 0.3333, 0.8333, 0.5059], ["Si", 0.1667, 1.0, 0.5059], ["Si", 0.3333, 0.3333, 0.5059], ["Si", 0.5, 0.6667, 0.5059], ["Si", 0.5, 0.1667, 0.5059], ["Si", 0.6667, 0.5, 0.5059], ["Si", 0.8333, 0.8333, 0.5059], ["Si", 0.6667, 1.0, 0.5059], ["Si", 0.8333, 0.3333, 0.5059], ["Si", 0.0, 0.6667, 0.5059], ["Si", 0.0, 0.1667, 0.5059], ["C", 0.1667, 0.6667, 0.4917], ["C", 0.3333, 0.0, 0.4917], ["C", 0.1667, 0.1667, 0.4917], ["C", 0.3333, 0.5, 0.4917], ["C", 0.5, 0.8333, 0.4917], ["C", 0.5, 0.3333, 0.4917], ["C", 0.6667, 0.6667, 0.4917], ["C", 0.8333, 0.0, 0.4917], ["C", 0.6667, 0.1667, 0.4917], ["C", 0.8333, 0.5, 0.4917], ["C", 0.0, 0.8333, 0.4917], ["C", 0.0, 0.3333, 0.4917], ["Si", 0.1667, 0.6667, 0.449], ["Si", 0.3333, 0.0, 0.449], ["Si", 0.1667, 0.1667, 0.449], ["Si", 0.3333, 0.5, 0.449], ["Si", 0.5, 0.8333, 0.449], ["Si", 0.5, 0.3333, 0.449], ["Si", 0.6667, 0.6667, 0.449], ["Si", 0.8333, 0.0, 0.449], ["Si", 0.6667, 0.1667, 0.449], ["Si", 0.8333, 0.5, 0.449], ["Si", 0.0, 0.8333, 0.449], ["Si", 0.0, 0.3333, 0.449], ["C", 1.0, 0.5, 0.4349], ["C", 0.1667, 0.8333, 0.4349], ["C", 0.0, 0.0, 0.4349], ["C", 0.1667, 0.3333, 0.4349], ["C", 0.3333, 0.6667, 0.4349], ["C", 0.3333, 0.1667, 0.4349], ["C", 0.5, 0.5, 0.4349], ["C", 0.6667, 0.8333, 0.4349], ["C", 0.5, 1.0, 0.4349], ["C", 0.6667, 0.3333, 0.4349], ["C", 0.8333, 0.6667, 0.4349], ["C", 0.8333, 0.1667, 0.4349], ["Si", 1.0, 0.5, 0.392], ["Si", 0.1667, 0.8333, 0.392], ["Si", 0.0, 0.0, 0.392], ["Si", 0.1667, 0.3333, 0.392], ["Si", 0.3333, 0.6667, 0.392], ["Si", 0.3333, 0.1667, 0.392], ["Si", 0.5, 0.5, 0.392], ["Si", 0.6667, 0.8333, 0.392], ["Si", 0.5, 1.0, 0.392], ["Si", 0.6667, 0.3333, 0.392], ["Si", 0.8333, 0.6667, 0.392], ["Si", 0.8333, 0.1667, 0.392], ["C", 0.1667, 0.6667, 0.3778], ["C", 0.3333, 0.0, 0.3778], ["C", 0.1667, 0.1667, 0.3778], ["C", 0.3333, 0.5, 0.3778], ["C", 0.5, 0.8333, 0.3778], ["C", 0.5, 0.3333, 0.3778], ["C", 0.6667, 0.6667, 0.3778], ["C", 0.8333, 0.0, 0.3778], ["C", 0.6667, 0.1667, 0.3778], ["C", 0.8333, 0.5, 0.3778], ["C", 0.0, 0.8333, 0.3778], ["C", 0.0, 0.3333, 0.3778], ["H", 0.1667, 0.6667, 0.3536], ["H", 0.3333, 0.0, 0.3536], ["H", 0.1667, 0.1667, 0.3536], ["H", 0.3333, 0.5, 0.3536], ["H", 0.5, 0.8333, 0.3536], ["H", 0.5, 0.3333, 0.3536], ["H", 0.6667, 0.6667, 0.3536], ["H", 0.8333, 0.0, 0.3536], ["H", 0.6667, 0.1667, 0.3536], ["H", 0.8333, 0.5, 0.3536], ["H", 0.0, 0.8333, 0.3536], ["H", 0.0, 0.3333, 0.3536], ["Si", 0.9946, 0.4962, 0.001], ["Si", 0.1635, 0.8303, 0.0002], ["Si", 0.9989, 0.9965, 0.9998], ["Si", 0.1665, 0.3354, 0.997], ["Si", 0.3371, 0.6676, 0.0004], ["Si", 0.3313, 0.1641, 0.9983], ["Si", 0.5016, 0.4997, 0.0011], ["Si", 0.6661, 0.8308, 0.9998], ["Si", 0.4992, 0.9972, 0.9997], ["Si", 0.6655, 0.3292, 0.0006], ["Si", 0.8308, 0.6628, 0.0023], ["Si", 0.8302, 0.1644, 0.9986], ["C", 0.1661, 0.664, 0.0135], ["C", 0.3323, 0.9975, 0.0133], ["C", 0.1653, 0.1666, 0.0126], ["C", 0.3332, 0.499, 0.0137], ["C", 0.5016, 0.8337, 0.0143], ["C", 0.4988, 0.3305, 0.0137], ["C", 0.6667, 0.6667, 0.0151], ["C", 0.8326, 0.9987, 0.0132], ["C", 0.6645, 0.1632, 0.0141], ["C", 0.8299, 0.4967, 0.0153], ["C", 0.9984, 0.8306, 0.0148], ["C", 0.9984, 0.3306, 0.0131], ["Si", 0.1667, 0.6661, 0.0567], ["Si", 0.3333, 0.9997, 0.0565], ["Si", 0.1664, 0.1671, 0.056], ["Si", 0.3328, 0.4993, 0.0566], ["Si", 0.5006, 0.8337, 0.057], ["Si", 0.4995, 0.3324, 0.0567], ["Si", 0.6666, 0.667, 0.0574], ["Si", 0.8332, 1.0, 0.0564], ["Si", 0.6661, 0.1658, 0.0568], ["Si", 0.8324, 0.4991, 0.0575], ["Si", 0.9998, 0.8331, 0.0572], ["Si", 0.9999, 0.3323, 0.0563], ["C", 0.1667, 0.5, 0.0711], ["C", 0.3333, 0.8333, 0.0711], ["C", 0.1667, 1.0, 0.0711], ["C", 0.3333, 0.3333, 0.0711], ["C", 0.5, 0.6667, 0.0711], ["C", 0.5, 0.1667, 0.0711], ["C", 0.6667, 0.5, 0.0711], ["C", 0.8333, 0.8333, 0.0711], ["C", 0.6667, 1.0, 0.0711], ["C", 0.8333, 0.3333, 0.0711], ["C", 0.0, 0.6667, 0.0711], ["C", 0.0, 0.1667, 0.0711], ["Si", 0.1667, 0.5, 0.1139], ["Si", 0.3333, 0.8333, 0.1139], ["Si", 0.1667, 1.0, 0.1139], ["Si", 0.3333, 0.3333, 0.1139], ["Si", 0.5, 0.6667, 0.1139], ["Si", 0.5, 0.1667, 0.1139], ["Si", 0.6667, 0.5, 0.1139], ["Si", 0.8333, 0.8333, 0.1139], ["Si", 0.6667, 1.0, 0.1139], ["Si", 0.8333, 0.3333, 0.1139], ["Si", 0.0, 0.6667, 0.1139], ["Si", 0.0, 0.1667, 0.1139], ["C", 0.1667, 0.6667, 0.1282], ["C", 0.3333, 0.0, 0.1282], ["C", 0.1667, 0.1667, 0.1282], ["C", 0.3333, 0.5, 0.1282], ["C", 0.5, 0.8333, 0.1282], ["C", 0.5, 0.3333, 0.1282], ["C", 0.6667, 0.6667, 0.1282], ["C", 0.8333, 0.0, 0.1282], ["C", 0.6667, 0.1667, 0.1282], ["C", 0.8333, 0.5, 0.1282], ["C", 0.0, 0.8333, 0.1282], ["C", 0.0, 0.3333, 0.1282], ["Si", 0.1667, 0.6667, 0.1709], ["Si", 0.3333, 0.0, 0.1709], ["Si", 0.1667, 0.1667, 0.1709], ["Si", 0.3333, 0.5, 0.1709], ["Si", 0.5, 0.8333, 0.1709], ["Si", 0.5, 0.3333, 0.1709], ["Si", 0.6667, 0.6667, 0.1709], ["Si", 0.8333, 0.0, 0.1709], ["Si", 0.6667, 0.1667, 0.1709], ["Si", 0.8333, 0.5, 0.1709], ["Si", 0.0, 0.8333, 0.1709], ["Si", 0.0, 0.3333, 0.1709], ["C", 1.0, 0.5, 0.185], ["C", 0.1667, 0.8333, 0.185], ["C", 0.0, 0.0, 0.185], ["C", 0.1667, 0.3333, 0.185], ["C", 0.3333, 0.6667, 0.185], ["C", 0.3333, 0.1667, 0.185], ["C", 0.5, 0.5, 0.185], ["C", 0.6667, 0.8333, 0.185], ["C", 0.5, 1.0, 0.185], ["C", 0.6667, 0.3333, 0.185], ["C", 0.8333, 0.6667, 0.185], ["C", 0.8333, 0.1667, 0.185], ["Si", 1.0, 0.5, 0.2278], ["Si", 0.1667, 0.8333, 0.2278], ["Si", 0.0, 0.0, 0.2278], ["Si", 0.1667, 0.3333, 0.2278], ["Si", 0.3333, 0.6667, 0.2278], ["Si", 0.3333, 0.1667, 0.2278], ["Si", 0.5, 0.5, 0.2278], ["Si", 0.6667, 0.8333, 0.2278], ["Si", 0.5, 1.0, 0.2278], ["Si", 0.6667, 0.3333, 0.2278], ["Si", 0.8333, 0.6667, 0.2278], ["Si", 0.8333, 0.1667, 0.2278], ["C", 0.1667, 0.6667, 0.2421], ["C", 0.3333, 0.0, 0.2421], ["C", 0.1667, 0.1667, 0.2421], ["C", 0.3333, 0.5, 0.2421], ["C", 0.5, 0.8333, 0.2421], ["C", 0.5, 0.3333, 0.2421], ["C", 0.6667, 0.6667, 0.2421], ["C", 0.8333, 0.0, 0.2421], ["C", 0.6667, 0.1667, 0.2421], ["C", 0.8333, 0.5, 0.2421], ["C", 0.0, 0.8333, 0.2421], ["C", 0.0, 0.3333, 0.2421], ["H", 0.1667, 0.6667, 0.2663], ["H", 0.3333, 0.0, 0.2663], ["H", 0.1667, 0.1667, 0.2663], ["H", 0.3333, 0.5, 0.2663], ["H", 0.5, 0.8333, 0.2663], ["H", 0.5, 0.3333, 0.2663], ["H", 0.6667, 0.6667, 0.2663], ["H", 0.8333, 0.0, 0.2663], ["H", 0.6667, 0.1667, 0.2663], ["H", 0.8333, 0.5, 0.2663], ["H", 0.0, 0.8333, 0.2663], ["H", 0.0, 0.3333, 0.2663], ["O", 0.0975, 0.1465, 0.712], ["O", 0.6595, 0.8182, 0.9621], ["Ca", 0.0098, 0.3263, 0.6907], ["Ti", 0.2811, 0.7645, 0.7792], ["Ti", 0.4794, 0.1141, 0.8148], ["O", 0.6008, 0.0869, 0.7288], ["Ti", 0.4879, 0.3229, 0.7609], ["O", 0.5169, 0.6593, 0.9148], ["Ti", 0.6544, 0.9845, 0.8618], ["Ca", 0.7248, 0.7251, 0.813], ["Ca", 0.3194, 0.9889, 0.9288], ["Ti", 0.1888, 0.7872, 0.6956], ["O", 0.3737, 0.1282, 0.7735], ["O", 0.2385, 0.4753, 0.7189], ["O", 0.5064, 0.4944, 0.7782], ["O", 0.1991, 0.3724, 0.7834], ["O", 0.4411, 0.3017, 0.7234], ["Ca", 0.875, 0.6227, 0.7488], ["O", 0.8235, 0.3614, 0.7122], ["O", 0.4157, 0.912, 0.8005], ["O", 0.1501, 0.8292, 0.9631], ["O", 0.5184, 0.5105, 0.9643], ["O", 0.9767, 0.6439, 0.9176], ["O", 0.3354, 0.7825, 0.9112], ["Ti", 0.5083, 0.5922, 0.8703], ["O", 0.1679, 0.3501, 0.656], ["O", 0.8527, 0.1354, 0.7507], ["O", 0.7285, 0.9569, 0.8267], ["O", 0.0092, 0.9994, 0.6556], ["O", 0.8183, 0.5845, 0.8006], ["O", 0.6804, 0.5062, 0.917], ["O", 0.679, 0.3243, 0.9632], ["O", 0.5627, 0.083, 0.8502], ["O", 0.6773, 0.3514, 0.6583], ["Ca", 0.9702, 0.0907, 0.827], ["O", 0.5249, 0.7943, 0.8668], ["O", 0.8407, 0.9156, 0.7066], ["Ca", 0.9113, 0.7129, 0.8743], ["O", 0.6744, 0.6103, 0.8589], ["O", 0.8359, 0.1616, 0.6584], ["O", 0.8245, 0.654, 0.9645], ["O", 0.2971, 0.0604, 0.8326], ["O", 0.412, 0.4096, 0.883], ["O", 0.515, 0.5203, 0.6579], ["Ti", 0.1323, 0.8912, 0.8251], ["O", 0.5076, 0.0049, 0.6583], ["Ti", 0.6552, 0.1629, 0.9339], ["Ti", 0.3583, 0.6581, 0.7203], ["O", 0.9903, 0.9761, 0.9628], ["O", 0.9749, 0.4945, 0.9643], ["Ti", 0.7568, 0.3993, 0.8063], ["O", 0.5038, 0.9933, 0.9613], ["O", 0.3328, 0.1629, 0.9618], ["O", 0.7258, 0.5679, 0.7067], ["O", 0.1447, 0.8395, 0.7833], ["O", 0.4206, 0.6997, 0.7676], ["O", 0.9633, 0.8819, 0.8351], ["Ca", 0.6717, 0.9799, 0.6877], ["O", 0.9159, 0.4116, 0.7769], ["O", 0.2317, 0.9778, 0.7113], ["Ti", 0.7456, 0.2382, 0.7469], ["O", 0.1573, 0.8348, 0.6574], ["Ti", 0.8315, 0.4986, 0.683], ["Ca", 0.2743, 0.6836, 0.859], ["O", 0.0007, 0.3147, 0.831], ["Ti", 0.3739, 0.5345, 0.7915], ["Ca", 0.482, 0.1546, 0.6904], ["Ti", 0.0413, 0.9801, 0.6948], ["Ca", 0.5907, 0.3434, 0.8734], ["Ti", 0.9229, 0.3345, 0.8705], ["O", 0.9772, 0.4912, 0.6572], ["O", 0.3373, 0.1825, 0.6578], ["Ca", 0.6292, 0.9536, 0.7794], ["O", 0.2605, 0.7633, 0.7382], ["O", 0.6391, 0.9924, 0.913], ["Ca", 0.3189, 0.3462, 0.6888], ["O", 0.8134, 0.1561, 0.9616], ["O", 0.6631, 0.1767, 0.791], ["O", 0.6732, 0.8173, 0.6555], ["O", 0.0773, 0.0632, 0.7755], ["O", 0.5245, 0.1771, 0.9123], ["O", 0.4187, 0.5773, 0.8312], ["O", 0.6779, 0.3778, 0.7599], ["Ti", 0.0012, 0.8302, 0.9378], ["O", 0.5614, 0.3152, 0.8195], ["O", 0.8142, 0.3316, 0.911], ["Ti", 0.1805, 0.996, 0.7559], ["Ti", 0.0635, 0.4144, 0.7969], ["Ti", 0.4876, 0.8122, 0.9327], ["Ca", 0.1563, 0.554, 0.9326], ["Ti", 0.9056, 0.9881, 0.7472], ["O", 0.1955, 0.6054, 0.8057], ["Ti", 0.8303, 0.4861, 0.9361], ["O", 0.3134, 0.7216, 0.6851], ["O", 0.1228, 0.7602, 0.85], ["O", 0.8248, 0.8004, 0.9164], ["Ti", 0.6611, 0.6678, 0.6826], ["O", 0.5433, 0.6965, 0.7087], ["O", 0.3532, 0.6841, 0.9634], ["Ca", 0.3532, 0.3421, 0.9332], ["O", 0.0006, 0.8709, 0.7365], ["O", 0.1058, 0.9391, 0.9084], ["O", 0.8608, 0.134, 0.8756], ["O", 0.0959, 0.4669, 0.8837], ["Ca", 0.8687, 0.0338, 0.9275], ["O", 0.7705, 0.8556, 0.7701], ["O", 0.8205, 0.4064, 0.8484], ["Ti", 0.6646, 0.6527, 0.937], ["O", 0.1753, 0.3536, 0.9601], ["O", 0.8227, 0.6583, 0.6563], ["O", 0.0083, 0.6478, 0.7049]]}, "definitions": "The barrier for holes is the channel's valence edge less the insulator's, and that for electrons is the insulator's conduction edge less the channel's. By our own rule, the glass's valence edge passes over one filled level for every 20 anions, which in oxides usually puts it 0.2 to 0.7 eV under the highest, and with nitrogen can put it further. Its conduction edge passes over up to as many empty levels that are spread over fewer than ten atoms.", "run_times": ["r²SCAN and HSE06 on the channel's crystal (8 atoms): 8 s on 16 vCPUs (Intel Xeon).", "melt, quench and vibrations of the glass with PET-MAD, 6 runs (104 atoms): 1,650 to 1,858 s each on 4 vCPUs (AMD EPYC).", "r²SCAN relaxation of the glass in the DFT code, 6 runs (104 atoms): 216 to 1,390 s each on 16 vCPUs (AMD EPYC, Intel Xeon).", "levels of the glass in the DFT code, once with HSE06 and twice with dielectric-dependent PBE0, 6 runs (104 atoms): 281 to 527 s each on 16 vCPUs (AMD EPYC, Intel Xeon).", "melt and quench of the insulator on the channel with PET-MAD, 10 runs (279 atoms): 1,044 to 2,653 s each on 16 vCPUs (AMD EPYC, Intel Xeon).", "r²SCAN relaxation of the stack in the DFT code, 10 runs (375 atoms): 287 to 959 s each on 16 vCPUs (Intel Xeon)."]}